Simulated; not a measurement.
{"formula": "C12H14O16Zn3", "space_group": "P-1", "property": "Bader charges", "method": {"name": "r²SCAN+rVV10, with Bader's analysis of the density", "program": "our DFT code", "known_error": "In our tests on over 100 crystals, our DFT code's and VASP's mean charges of an element differed by 0.01 e in the median, and by about 0.3 e at most, in perchlorates, where our DFT code's match a calculation with all the electrons."}, "notes": ["Sites are numbered by element in the order of the structure's list, and are given only where an element's atoms differ by 0.05 e or more.", "A Bader charge is not an oxidation state: in a salt it's usually smaller, and in an alloy it also counts how the atoms share the space.", "Our own script averages the atoms' charges, and gives any maximum of the density on a bond between two like atoms of a non-metal or metalloid to those atoms.", "The remaining notes are on the crystal's structure and ground state.", "The gap in r²SCAN+rVV10 is typically 20 to 30% too narrow, by our tests."], "values": {"mean_charges_e": {"Zn": 1.39, "H": 0.33, "C": 0.92, "O": -1.24}, "charges_of_unlike_sites_e": {"Zn1": 1.43, "Zn2": 1.38, "H1": 0.09, "H2": 0.11, "H3": 0.1, "H4": 0.64, "H5": 0.65, "H6": 0.64, "H7": 0.09, "C1": -0.02, "C2": 0.49, "C3": 1.71, "C4": 1.69, "C5": -0.02, "C6": 1.7, "O1": -1.17, "O2": -1.25, "O3": -1.25, "O4": -1.28, "O5": -1.28, "O6": -1.26, "O7": -1.22, "O8": -1.24}, "mean_basin_volumes_Å3": {"Zn": 10.0, "H": 4.1, "C": 6.1, "O": 15.7}}, "structure": {"cell": {"a": 6.369, "b": 6.989, "c": 9.673, "alpha": 84.36, "beta": 77.54, "gamma": 79.83}, "sites": [["Zn", "1a", 0, 0, 0], ["Zn", "2i", 0.4464, 0.7684, 0.3392], ["H", "2i", 0.0639, 0.4574, 0.7357], ["H", "2i", 0.1169, 0.408, 0.3618], ["H", "2i", 0.2093, 0.5092, 0.056], ["H", "2i", 0.2124, 0.7672, 0.8141], ["H", "2i", 0.2748, 0.0504, 0.6134], ["H", "2i", 0.3338, 0.1841, 0.4793], ["H", "2i", 0.4071, 0.3389, 0.1186], ["C", "2i", 0.0076, 0.6058, 0.6964], ["C", "2i", 0.0832, 0.2657, 0.1785], ["C", "2i", 0.1734, 0.0573, 0.2294], ["C", "2i", 0.1972, 0.6792, 0.5956], ["C", "2i", 0.2617, 0.353, 0.073], ["C", "2i", 0.3304, 0.2684, 0.9289], ["O", "2i", 0.0898, 0.7441, 0.8939], ["O", "2i", 0.133, 0.9148, 0.177], ["O", "2i", 0.2516, 0.6178, 0.4719], ["O", "2i", 0.2839, 0.1089, 0.9049], ["O", "2i", 0.2951, 0.7971, 0.6381], ["O", "2i", 0.2917, 0.0408, 0.3215], ["O", "2i", 0.3022, 0.1833, 0.5825], ["O", "2i", 0.4416, 0.3691, 0.8333]], "relaxed_in": "r²SCAN+rVV10", "starting_structure": "a measured one from the Crystallography Open Database"}, "ground_state": {"method": "r²SCAN+rVV10", "program": "our DFT code", "energy_above_hull_meV_per_atom": 123, "magnetic_order": "none"}, "notes_on_the_results": {"notes": ["The remaining notes are on the crystal's structure and ground state.", "Its volume ends 6% smaller than in the measured structure from which it began. The calculation leaves out thermal and zero-point expansion."]}, "run_times": {"this_property": ["Our DFT code, r²SCAN+rVV10 single point with Bader charges (45 atoms, 108 k-points): 37 s on 16 vCPUs (AMD EPYC)."]}}